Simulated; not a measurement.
{"formula": "Ba2FeTeO6", "space_group": "I4/mmm", "property": "altermagnetism and spin splitting", "method": {"name": "r²SCAN+U (U = 2.5 eV on Fe)", "program": "dft", "known_error": "Its classing of a given order agreed with a second analysis for all 137 antiferromagnets in our tests, so it is as sure as the calculated order and structure."}, "notes": ["In the calculated order, spins are opposed in all of the Fe–Fe pairs at 5.76 Å and in none at 5.87 Å. The real crystal's pattern can be another.", "The values leave out spin–orbit coupling.", "The remaining notes are on the crystal's structure and ground state.", "In our tests on oxides, the gap in r²SCAN with a U missed measured ones by 0.5 eV on average, and was about as often too wide as too narrow.", "r²SCAN+U can choose the wrong magnetic order, or give one to a crystal that really has none.", "With a U, an order of the d orbitals can distort a crystal far more than it really does."], "values": {"is_altermagnet": false, "largest_spin_moment_within_a_sphere_μB": 3.4}, "structure": {"cell": {"a": 5.874, "c": 7.984}, "sites": [["Ba", "4d", 0, 0.5, 0.25], ["Fe", "2a", 0, 0, 0], ["Te", "2b", 0, 0, 0.5], ["O", "4e", 0, 0, 0.2553], ["O", "8h", 0.2675, 0.2675, 0]], "relaxed_in": "r²SCAN+U (U = 2.5 eV on Fe)", "starting_structure": "a calculated one from the Open Quantum Materials Database"}, "ground_state": {"method": "r²SCAN+U", "program": "dft", "energy_above_hull_meV_per_atom": 16, "magnetic_order": "antiferromagnetic"}, "notes_on_the_results": {"notes": ["It isn't an altermagnet, since a translation takes one spin's atoms to the other's, which makes the two spins' bands the same at every k-point. None of the orders that were searched is one.", "The remaining notes are on the crystal's structure and ground state.", "The crystal's relaxation began in space group Fm-3m with 10 atoms in the primitive cell, and didn't keep that symmetry."]}}